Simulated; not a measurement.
{"formula": "Sr3MoO6", "space_group": "C2/m", "property": "band gap's change with temperature", "method": {"name": "the non-adiabatic theory of Allen, Heine and Cardona, with r²SCAN's electrons and harmonic phonons from displaced atoms in a supercell", "program": "VASP 6.6.1, with our DFT code for the Born charges and the electronic permittivity; phonopy 4.13.0 to test the phonons; and our own scripts for the force constants", "known_error": "In our tests on tetrahedral group IV, III–V and II–VI semiconductors, 12 slopes near 300 K were typically 12% off measurement, mostly too gentle, and 15 zero-point shifts 40% off (most against the values in Miglio et al., arXiv:2011.12765), mostly too large in size, but other crystals may err far more: in LiH the method missed nearly all of the gap's measured fall from 0 to 300 K."}, "notes": ["The remaining notes are on the crystal's structure and ground state.", "The gap in r²SCAN is typically 20 to 30% too narrow, by our tests."], "values": {"slope_at_300_K_meV_per_K": null, "zero_point_shift_meV": null, "shift_at_300_K_meV": null}, "structure": {"cell": {"a": 10.072, "b": 5.887, "c": 5.981, "beta": 123.44}, "sites": [["Sr", "2a", 0, 0, 0], ["Sr", "4i", 0.2442, 0, 0.7227], ["Mo", "2d", 0, 0.5, 0.5], ["O", "4i", 0.2882, 0, 0.1796], ["O", "8j", 0.064, 0.271, 0.3481]], "relaxed_in": "r²SCAN", "starting_structure": "a calculated one from the Alexandria database"}, "ground_state": {"method": "r²SCAN", "program": "our DFT code", "energy_above_hull_meV_per_atom": 32, "band_gap_eV": 2.58, "magnetic_order": "none"}, "notes_on_the_results": {"notes": ["No shift is given. In r²SCAN it has an imaginary phonon, of 10i meV, away from Γ, so there are no harmonic vibrations to average over. That phonon's wave vector is (1, 0, 0), in the reciprocal axes of the cell that is given. Anharmonicity, which is left out, may still hold a warm crystal in this structure.", "The remaining notes are on the crystal's structure and ground state.", "The crystal lies 32 meV per atom above another structure of this formula, one built by analogy with a form of Sr₃WO₆, in space group P1."]}, "run_times": {"this_property": ["Our DFT code, r²SCAN single point (10 atoms, 5×5×5 k-mesh): 8 s on 4 vCPUs (AMD EPYC).", "Our DFT code, r²SCAN DFPT permittivity and Born charges with their ground state (10 atoms, 5×5×5 k-mesh, further k-points of its own for the field's response): 14 s on 16 vCPUs (AMD EPYC).", "The learned potential PET-OMAD, relaxation, and quasi-harmonic phonons in supercells (10-atom unit cell): 95 s on 4 vCPUs (AMD EPYC).", "The learned potential PET-MAD, relaxation, and quasi-harmonic phonons in supercells (10-atom unit cell): 2.6 min on 4 vCPUs (AMD EPYC)."]}}